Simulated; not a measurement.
{"formula": "RbPdUS3", "space_group": "Cmcm", "property": "effective masses", "method": {"name": "r²SCAN+rVV10 without spin–orbit coupling or phonons, as the bare bands' conductivity masses, averaged over each edge's carriers at 300 K", "program": "The DFT code and BoltzTraP2 26.3.1"}, "notes": ["A carrier's mass is the harmonic mean over directions.", "The distance to the next band is the least at one k-point, among the states within 0.1 eV of the edge.", "The moments are held in their order, which a real crystal may have lost at 300 K. Another order, even of nearly the same energy, can halve or double a heavy mass.", "In reality an actinide's 5f bands are much changed by spin–orbit coupling and by correlation, which are left out, so the figures for any edge that is made of them are only a rough guide.", "The remaining notes are on the crystal's structure and ground state.", "A partly filled 5f shell has several states in r²SCAN, and a calculation can end in one that is up to 0.1 eV per atom above the lowest, with another gap and another ranking of the magnetic orders.", "The ground state's moments on uranium are the spins alone, without the orbital moments that spin–orbit coupling brings. The real moments on uranium, and their order, may be quite different, or they may vanish.", "r²SCAN puts the filled 5f levels of uranium too high and the empty ones too low, so the real gap may be much wider than r²SCAN's.", "With spin–orbit coupling a gap in r²SCAN+rVV10 is usually too narrow, so it needn't be nearer the real one than the gap without.", "r²SCAN+rVV10 can choose the wrong magnetic order, or give one to a crystal that really has none."], "caution": "Some of these results are doubtful; see the notes after them.", "structure": {"cell": {"a": 4.001, "b": 14.181, "c": 10.209}, "sites": [["Rb", "4c", 0, 0.2584, 0.25], ["Pd", "4c", 0, 0.5425, 0.25], ["U", "4a", 0, 0, 0], ["S", "4c", 0, 0.9446, 0.25], ["S", "8f", 0, 0.3771, 0.5431]], "relaxed_in": "r²SCAN+rVV10", "starting_structure": "a calculated one from the Alexandria database"}, "values": {"electron_mass_mₑ": 6.9, "electron_masses_by_direction_mₑ": {"along a": 2.8, "along b": 24, "along c": 27}, "electron_density_of_states_mass_mₑ": 11, "effective_density_of_conduction_states_at_300_K_per_cm3": 9.6e+20, "distance_to_the_next_conduction_band_of_its_spin_eV": 0.0, "hole_mass_mₑ": 2.3, "hole_masses_by_direction_mₑ": {"along a": 1.1, "along c": 3.2, "along b": 12}, "hole_density_of_states_mass_mₑ": 6.2, "effective_density_of_valence_states_at_300_K_per_cm3": 3.8e+20, "distance_to_the_next_valence_band_of_its_spin_eV": 0.0}, "ground_state": {"method": "r²SCAN+rVV10", "program": "dft", "energy_above_hull_meV_per_atom": 0, "magnetic_order": "antiferromagnetic"}, "notes_on_the_results": {"notes": ["The gap of these bands, 0.47 eV, is well under HSE06's, 1.09, so their edges may be other states than the real ones, or have other shapes.", "The magnetic cell is twice as large as the crystal's primitive cell. That folds the bands, so the next band can be the same one, brought from another wavevector."], "on_the_method": {"known_error": "We have no test on magnets or on bands as narrow as its electrons', whose masses depend strongly on the functional, and whose real carriers often hop as small polarons."}}, "run_times": {"this_property": ["r²SCAN+rVV10 single point with band energies, 7 runs (24 atoms, 72 k-points, spin-polarised): from 66 s (bands at 2 k-points) to 3.7 min (bands at 320 k-points) on 16 vCPUs (Intel Xeon), summing to 15 min.", "BoltzTraP2, band interpolation and Boltzmann transport (24 atoms, 26 bands, 747 irreducible k-points): 19 s on 4 vCPUs (AMD EPYC).", "Together these used 4.2 vCPU-hours."]}}